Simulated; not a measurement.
{"material": "amorphous SiO₂/largely crystalline HfO₂ with an oxide layer of 75% Y and 25% P", "family": "dipole layers between amorphous silica and largely crystalline hafnia", "design": {"dopant": "P", "codopant": "Y", "share": 75}, "added_cations_1e14_per_cm2": {"P": 1.81, "Y": 5.44}, "method": "Learned potentials made this structure. NEP89 quenched the two films, and PET-MAD relaxed them, and then, with every mass set to 25 u, melted the middle of the stack at 5000 K, held it at 3200 K for 4.5 ps, cooled it to 1400 K in 9 ps and then to 100 K, and relaxed it. r²SCAN at 500 eV (PAW, Γ point, dipole correction) then relaxed it for up to 12 steps, towards 0.12 eV/Å. Atoms tagged 0 stayed where the potentials put them, and those tagged 2 moved as one body. The undoped stacks' and crystalline oxides' values were calculated beforehand in the DFT code, with the same PAW files. A threshold shift is the vacuum step of a blank, which is the same stack with a layer of HfO₂, less this stack's. In trials with P alone, no chain of bonds joined the silica to the hafnia in 3 of 16 cells. The shift of such a cell is that of two separate faces with the oxide between them, and not of a bonded gate stack.", "check_against_measurements": "This method missed its check: for six elements, differences between mean shifts were 0.32 V off, where 0.25 was allowed and predicting no change gives 0.44. That supports a large change's direction, and not its size. The other quantities are unchecked. No measured shift was compared for P. Measured with Y alone, in other stacks: −0.14 V for 0.1 nm of its oxide, and −0.22 V for 0.7 nm (Zheng et al., IEEE Transactions on Electron Devices, 2022).", "limits": "There is no silicon channel, gate metal or fixed charge, and the layer was put at the interface by hand. The potentials have no explicit long-range electrostatics. PET-MAD's energies favour large dipoles more than r²SCAN's do, so it probably exaggerates differences between layers. The slab's free faces can set its gap. The melt's height is fixed by an assumed volume for each oxide, which the added thickness mostly repeats.", "note": "This is one small glass. Its step scatters from glass to glass by 0.6 to 1.2 V, depending on the layer, so only the mean of many is a prediction. A state's shares are as the DFT code divides it among the atoms, and another division would give other shares.", "zero_of_the_shifts": "The blank only adds HfO₂ to HfO₂, which should shift nothing, yet its vacuum step lies 0.26 ± 0.05 V from that of the stack with no layer, for an unknown cause. So the zero of these shifts is unsure by about that much, and those from the blank were mostly more negative than the measured ones.", "threshold_shift_of_all_cells_V": {"mean": -0.339, "standard_error": 0.076, "cells": 128, "mean_from_the_stack_with_no_layer": -0.074}, "r2SCAN": {"vacuum_step_hafnia_less_silica_eV": -1.615, "slab_gap_eV": 4.103, "highest_filled_state_shares": {"O": 0.95, "Si": 0.0, "Hf": 0.05, "P": 0.0, "Y": 0.0}, "lowest_empty_state_shares": {"O": 0.41, "Si": 0.0, "Hf": 0.59, "P": 0.0, "Y": 0.0}, "threshold_shift_V": 0.232, "largest_force_left_eV_per_angstrom": 0.07, "dopants": {"P": {"effective_coordination_number": 3.98, "oxygen_bond_angstrom": 1.536, "share_of_its_oxygens_on_Si": 0.12, "share_of_its_oxygens_on_Hf": 0.62}, "Y": {"effective_coordination_number": 5.2, "oxygen_bond_angstrom": 2.267, "share_of_its_oxygens_on_Si": 0.17, "share_of_its_oxygens_on_Hf": 0.8}}, "Si_O_Si_bridges": 45, "oxygens_on_one_Si": 6, "O_O_bonds": 0}, "structure_from_the_learned_potentials": {"cell_angstrom": [10.5, 10.5, 30.0], "elements": "O O O O O O O O Si O Si O O O Si O Si O O Si O Si O O Si Si Si O O O Si O O O Si O Si O O O Si O O O O O O O O Si Si Si Si O Si O O O O Si O O Si O Si O Si O O O Si Si Hf O O Hf Hf O O O O Hf O O O O O Hf O Hf O O O O Hf O O Hf O Hf O Hf O O O O O O Hf O O O O Hf Hf Hf O Hf O O Hf O O O Hf O Hf O O O Hf Hf O O Hf O Hf O O O Hf O Hf O O O O P O O O O O O Y Y Y O O O O Y P Y Y O", "tags": "0010101011011011001010000001111001010101011010001010001011110011101010112121222212122121111211212112121222112222121121221121221221221121111212111111111111111111111111", "positions_angstrom": [[5.346, 7.885, 5.737], [6.791, 5.822, 6.138], [9.052, 10.423, 13.031], [0.037, 2.566, 6.953], [6.328, 6.703, 11.708], [3.437, 4.273, 8.372], [8.572, 5.408, 12.293], [1.665, 0.792, 5.984], [3.768, 9.023, 11.484], [6.091, 0.681, 10.371], [1.586, 2.216, 6.747], [7.228, 4.843, 10.118], [0.106, 9.144, 11.213], [2.336, 8.826, 7.483], [7.185, 10.279, 9.604], [1.767, 3.164, 10.313], [7.77, 0.373, 6.585], [4.191, 5.452, 6.113], [6.128, 4.276, 12.5], [1.474, 7.513, 7.96], [5.1, 1.91, 12.489], [8.383, 5.905, 6.407], [7.542, 0.557, 8.181], [5.347, 9.317, 7.933], [9.937, 8.491, 6.197], [5.214, 8.133, 9.048], [2.143, 9.734, 6.122], [0.238, 3.915, 12.265], [4.996, 8.837, 12.524], [4.07, 8.178, 10.126], [9.713, 10.466, 11.534], [5.153, 6.782, 8.132], [8.458, 3.424, 8.272], [2.076, 2.226, 12.861], [2.932, 2.97, 9.187], [3.658, 0.103, 11.189], [5.375, 6.476, 6.535], [7.504, 8.325, 13.405], [8.534, 5.994, 8.032], [2.399, 8.33, 11.968], [9.028, 3.075, 6.774], [7.3, 10.259, 15.146], [9.853, 4.97, 10.033], [8.937, 9.77, 6.286], [0.432, 6.567, 11.835], [9.098, 7.178, 5.66], [3.725, 9.862, 5.681], [1.899, 6.135, 7.18], [8.555, 10.404, 10.433], [8.52, 4.809, 9.142], [6.107, 7.741, 12.907], [2.922, 4.879, 6.941], [5.168, 9.394, 6.304], [10.449, 7.977, 7.651], [8.376, 9.465, 14.177], [0.84, 8.941, 5.418], [6.664, 8.691, 9.725], [0.063, 1.344, 11.372], [9.532, 8.918, 15.128], [1.062, 2.602, 11.686], [6.382, 10.398, 5.872], [2.355, 1.893, 8.133], [1.085, 7.867, 11.11], [4.211, 2.399, 9.99], [5.705, 3.053, 13.491], [8.192, 1.866, 6.077], [4.771, 1.301, 11.034], [2.261, 3.598, 6.149], [1.498, 7.419, 9.588], [8.988, 4.465, 5.922], [10.047, 5.228, 11.628], [7.07, 5.262, 11.677], [3.983, 2.403, 24.157], [9.336, 6.467, 17.24], [2.694, 4.156, 24.527], [0.738, 5.808, 17.686], [1.317, 4.155, 23.057], [0.195, 9.405, 22.761], [7.975, 5.898, 22.567], [7.969, 9.4, 22.566], [7.928, 9.732, 17.729], [3.979, 9.403, 24.158], [4.094, 4.619, 20.617], [5.448, 5.904, 22.759], [5.133, 7.653, 24.578], [6.716, 4.289, 20.988], [2.721, 9.403, 22.575], [5.689, 5.917, 20.19], [4.124, 0.638, 21.04], [7.681, 5.258, 17.506], [5.3, 2.524, 19.388], [7.939, 7.652, 24.519], [5.777, 9.524, 18.967], [1.36, 7.675, 17.416], [1.316, 7.656, 23.059], [9.589, 8.805, 19.683], [2.688, 0.653, 24.529], [4.622, 9.308, 20.601], [7.81, 6.117, 19.408], [3.985, 5.903, 24.155], [8.765, 1.146, 19.511], [6.568, 4.155, 23.052], [6.744, 0.643, 20.922], [10.38, 7.656, 24.582], [5.135, 4.154, 24.58], [2.691, 7.656, 24.53], [4.563, 3.474, 14.581], [0.788, 10.404, 18.109], [9.228, 9.403, 24.15], [2.725, 5.907, 22.574], [0.197, 2.406, 22.761], [5.444, 9.405, 22.762], [1.527, 3.978, 20.958], [9.23, 2.404, 24.151], [6.035, 9.885, 16.884], [2.654, 0.516, 17.785], [5.131, 0.654, 24.582], [3.689, 2.522, 20.65], [7.938, 0.656, 24.515], [10.378, 0.654, 24.579], [0.989, 9.369, 20.069], [6.002, 1.354, 16.841], [7.941, 4.157, 24.528], [6.336, 7.816, 20.953], [6.561, 0.655, 23.05], [7.972, 2.412, 22.567], [7.845, 9.834, 19.768], [0.2, 5.906, 22.766], [10.382, 4.153, 24.581], [0.987, 0.594, 20.965], [1.314, 0.655, 23.057], [9.229, 5.902, 24.153], [0.938, 4.551, 15.828], [0.24, 5.869, 19.641], [6.564, 7.655, 23.049], [4.027, 7.218, 19.992], [2.379, 5.784, 20.422], [1.493, 7.634, 20.98], [3.947, 9.722, 16.882], [2.723, 2.401, 22.575], [9.092, 5.528, 20.724], [5.445, 2.405, 22.762], [7.28, 2.505, 20.054], [7.41, 3.335, 18.03], [2.937, 9.475, 19.306], [2.591, 5.546, 18.42], [8.924, 4.021, 16.046], [5.427, 6.522, 15.613], [0.033, 2.162, 15.714], [9.117, 3.657, 20.378], [3.116, 2.071, 16.58], [4.042, 6.095, 16.05], [2.495, 2.033, 19.158], [6.522, 5.456, 15.816], [5.0, 3.245, 17.33], [7.945, 1.833, 15.898], [9.846, 8.717, 17.186], [7.012, 2.589, 14.283], [5.402, 6.88, 14.121], [5.668, 5.424, 18.264], [5.806, 7.776, 16.453], [0.269, 2.328, 19.819], [10.354, 3.533, 16.325], [3.573, 7.58, 17.77], [2.471, 3.031, 14.738], [0.081, 3.606, 17.866]]}, "structure_after_r2SCAN": {"cell_angstrom": [10.5, 10.5, 30.0], "elements": "O O O O O O O O Si O Si O O O Si O Si O O Si O Si O O Si Si Si O O O Si O O O Si O Si O O O Si O O O O O O O O Si Si Si Si O Si O O O O Si O O Si O Si O Si O O O Si Si Hf O O Hf Hf O O O O Hf O O O O O Hf O Hf O O O O Hf O O Hf O Hf O Hf O O O O O O Hf O O O O Hf Hf Hf O Hf O O Hf O O O Hf O Hf O O O Hf Hf O O Hf O Hf O O O Hf O Hf O O O O P O O O O O O Y Y Y O O O O Y P Y Y O", "tags": "0010101011011011001010000001111001010101011010001010001011110011101010112121222212122121111211212112121222112222121121221121221221221121111212111111111111111111111111", "positions_angstrom": [[5.346, 7.885, 5.737], [6.791, 5.822, 6.138], [9.28, 10.427, 12.996], [0.037, 2.566, 6.953], [6.296, 6.649, 11.55], [3.437, 4.273, 8.372], [8.533, 5.388, 12.274], [1.665, 0.792, 5.984], [3.761, 8.983, 11.479], [6.062, 0.662, 10.353], [1.586, 2.216, 6.747], [7.216, 4.765, 10.084], [0.163, 9.162, 11.082], [2.336, 8.826, 7.483], [7.177, 10.276, 9.598], [1.739, 3.25, 10.251], [7.77, 0.373, 6.585], [4.191, 5.452, 6.113], [6.121, 4.228, 12.462], [1.474, 7.513, 7.96], [5.092, 1.848, 12.503], [8.383, 5.905, 6.407], [7.542, 0.557, 8.181], [5.347, 9.317, 7.933], [9.937, 8.491, 6.197], [5.214, 8.133, 9.048], [2.143, 9.734, 6.122], [0.215, 3.902, 12.24], [5.013, 8.778, 12.49], [4.053, 8.176, 10.103], [9.783, 10.481, 11.44], [5.153, 6.782, 8.132], [8.458, 3.424, 8.272], [2.117, 2.194, 12.696], [2.932, 2.97, 9.187], [3.641, 0.065, 11.21], [5.375, 6.476, 6.535], [7.662, 8.366, 13.0], [8.534, 5.994, 8.032], [2.396, 8.282, 11.966], [9.028, 3.075, 6.774], [7.516, 10.064, 14.972], [9.842, 4.988, 10.035], [8.937, 9.77, 6.286], [0.388, 6.582, 11.84], [9.098, 7.178, 5.66], [3.725, 9.862, 5.681], [1.899, 6.135, 7.18], [8.528, 10.396, 10.454], [8.52, 4.809, 9.142], [6.221, 7.739, 12.72], [2.922, 4.879, 6.941], [5.168, 9.394, 6.304], [10.449, 7.977, 7.651], [8.573, 9.312, 13.965], [0.84, 8.941, 5.418], [6.661, 8.687, 9.728], [0.075, 1.377, 11.217], [9.676, 8.608, 14.868], [1.05, 2.631, 11.596], [6.382, 10.398, 5.872], [2.355, 1.893, 8.133], [1.086, 7.841, 11.085], [4.174, 2.382, 10.027], [5.872, 2.949, 13.432], [8.192, 1.866, 6.077], [4.744, 1.263, 11.034], [2.261, 3.598, 6.149], [1.511, 7.37, 9.581], [8.988, 4.465, 5.922], [10.021, 5.228, 11.63], [7.049, 5.215, 11.622], [4.374, 2.128, 23.923], [9.679, 6.233, 17.018], [3.085, 3.882, 24.293], [1.077, 5.565, 17.445], [1.709, 3.88, 22.823], [0.586, 9.131, 22.527], [8.366, 5.624, 22.333], [8.361, 9.126, 22.332], [8.281, 9.531, 17.5], [4.371, 9.128, 23.924], [4.458, 4.352, 20.381], [5.84, 5.63, 22.526], [5.525, 7.379, 24.344], [7.073, 4.014, 20.757], [3.112, 9.129, 22.341], [6.049, 5.638, 19.951], [4.512, 0.368, 20.837], [8.022, 5.01, 17.265], [5.673, 2.258, 19.174], [8.33, 7.377, 24.285], [6.125, 9.317, 18.778], [1.686, 7.433, 17.186], [1.708, 7.382, 22.825], [9.925, 8.534, 19.45], [3.08, 0.379, 24.295], [4.97, 9.037, 20.4], [8.164, 5.829, 19.179], [4.376, 5.628, 23.921], [9.146, 0.909, 19.263], [6.96, 3.88, 22.818], [7.142, 0.404, 20.699], [10.771, 7.381, 24.348], [5.527, 3.879, 24.346], [3.082, 7.382, 24.297], [4.848, 3.318, 14.653], [1.125, 10.12, 17.883], [9.619, 9.128, 23.916], [3.116, 5.632, 22.34], [0.589, 2.131, 22.527], [5.835, 9.131, 22.528], [1.902, 3.705, 20.723], [9.621, 2.13, 23.917], [6.346, 9.69, 16.715], [2.982, 0.237, 17.584], [5.522, 0.38, 24.348], [4.076, 2.25, 20.426], [8.329, 0.382, 24.281], [10.769, 0.38, 24.345], [1.325, 9.091, 19.829], [6.294, 1.16, 16.642], [8.332, 3.882, 24.294], [6.693, 7.537, 20.725], [6.952, 0.381, 22.816], [8.363, 2.138, 22.333], [8.212, 9.603, 19.529], [0.592, 5.632, 22.532], [10.774, 3.878, 24.347], [1.349, 0.31, 20.732], [1.706, 0.38, 22.823], [9.621, 5.628, 23.919], [1.259, 4.269, 15.618], [0.609, 5.603, 19.4], [6.955, 7.38, 22.815], [4.382, 6.938, 19.75], [2.744, 5.513, 20.177], [1.854, 7.364, 20.742], [4.281, 9.472, 16.666], [3.114, 2.127, 22.341], [9.472, 5.284, 20.487], [5.837, 2.131, 22.528], [7.654, 2.263, 19.796], [7.775, 3.082, 17.778], [3.288, 9.204, 19.104], [2.937, 5.285, 18.163], [9.247, 3.799, 15.797], [5.799, 6.372, 15.461], [0.304, 1.888, 15.541], [9.489, 3.414, 20.166], [3.378, 1.792, 16.383], [4.41, 5.929, 15.858], [2.869, 1.754, 18.952], [6.894, 5.299, 15.562], [5.251, 3.026, 17.111], [8.207, 1.65, 15.638], [10.154, 8.463, 16.918], [7.253, 2.435, 14.03], [5.744, 6.863, 14.014], [6.015, 5.124, 18.029], [6.198, 7.56, 16.378], [0.631, 2.067, 19.606], [10.65, 3.274, 16.12], [3.898, 7.348, 17.56], [2.748, 2.785, 14.578], [0.366, 3.37, 17.656]]}, "run_times": ["melt and quench of 2 cells with the learned potential PET-MAD, 64 runs (166 atoms): 2,109 to 5,119 s each on 4 vCPUs (AMD EPYC, Intel Xeon).", "r²SCAN relaxation, 128 runs (166 atoms): 110 to 1,414 s each on 16 vCPUs (AMD EPYC, Intel Xeon).", "HSE06 single point, 4 runs (166 atoms): 738 to 1,141 s each on 16 vCPUs (Intel Xeon)."]}